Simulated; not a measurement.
{"formula": "GdLu3S6", "space_group": "P2_1/m", "property": "Bader charges", "method": {"name": "r²SCAN, with Bader's analysis of the density", "program": "our DFT code", "known_error": "In our tests on over 100 crystals, our DFT code's and VASP's mean charges of an element differed by 0.01 e in the median, and by about 0.3 e at most, in perchlorates, where our DFT code's match a calculation with all the electrons."}, "notes": ["Sites are numbered by element in the order of the structure's list, and are given only where an element's atoms differ by 0.05 e or more.", "A Bader charge is not an oxidation state: in a salt it's usually smaller, and in an alloy it also counts how the atoms share the space.", "Our own script averages the atoms' charges, and gives any maximum of the density on a bond between two like atoms of a non-metal or metalloid to those atoms.", "The remaining notes are on the crystal's structure and ground state.", "The gap in r²SCAN is typically 20 to 30% too narrow, by our tests.", "r²SCAN can choose the wrong magnetic order, or give one to a crystal that really has none."], "caution": "The crystal's structure or ground state is in some doubt; see the notes after the results.", "structure": {"cell": {"a": 10.881, "b": 3.884, "c": 11.114, "beta": 109.04}, "sites": [["Gd", "2e", 0.0472, 0.25, 0.1941], ["Lu", "2e", 0.161, 0.25, 0.5859], ["Lu", "2e", 0.4383, 0.25, 0.333], ["Lu", "2e", 0.6815, 0.25, 0.0014], ["S", "2e", 0.1153, 0.25, 0.9635], ["S", "2e", 0.3948, 0.25, 0.5602], ["S", "2e", 0.4769, 0.25, 0.1126], ["S", "2e", 0.7379, 0.25, 0.7728], ["S", "2e", 0.8038, 0.25, 0.2507], ["S", "2e", 0.9188, 0.25, 0.5945]], "relaxed_in": "r²SCAN", "starting_structure": "a measured one from the Crystallography Open Database"}, "values": {"mean_charges_e": {"Gd": 1.95, "Lu": 2.0, "S": -1.32}, "charges_of_unlike_sites_e": {"S1": -1.3, "S2": -1.35, "S3": -1.31, "S4": -1.34, "S5": -1.3, "S6": -1.35}, "mean_basin_volumes_Å3": {"Gd": 16.6, "Lu": 13.8, "S": 27.4}}, "ground_state": {"method": "r²SCAN", "program": "our DFT code", "energy_above_hull_meV_per_atom": 3, "magnetic_order": "ferromagnetic", "kind_of_order_is_decided_in_this_method": false}, "notes_on_the_results": {"notes": ["The remaining notes are on the crystal's structure and ground state.", "The magnetic order is undecided, since the lowest states are too close to rank with confidence.", "The gap depends on the order: in r²SCAN and on the same k-points, another state, with opposed spins and no net moment, has a gap that is 0.05 eV wider."]}, "run_times": {"this_property": ["Our DFT code, r²SCAN single point with Bader charges (20 atoms, 100 k-points, spin-polarised): 59 s on 16 vCPUs (AMD EPYC)."]}}